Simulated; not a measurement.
{"formula": "Ni2Pt", "space_group": "I4_1/amd", "property": "relaxed structure and formation energy", "method": {"name": "r²SCAN", "program": "dft", "known_error": "On magnetic metals in our tests, it missed measured formation enthalpies by 0.08 eV per atom and volumes by 2% on average. Its competing phases and elements may have used any of our builds. Put on one zero, their energies agreed within 0.13 meV per atom in nine of ten, but about one magnetic run in fifty ended in another state."}, "notes": ["A learned potential took the relaxation's first steps, and DFT finished it. No distortion of lower symmetry was looked for, except any that an order of spins or orbitals brings, so the crystal may be unstable against one.", "The values with spin–orbit coupling rest on a further run, with no atom moved and the spins started along c. All the others leave it out.", "The hull is built from a list of measured and predicted phases of these elements, in the same method. Most of those were relaxed by a learned potential and then loosely by DFT, which in a few left the potential's cell as it was.", "In our tests the cohesive energies of 22 transition metals missed by 0.4 eV per atom on average, and a compound carries its elements' errors in proportion.", "The states at the Fermi level are averaged over about 0.1 eV.", "A label such as Ni1 counts that element's sites, in the structure's order.", "The formation energy is relative to ferromagnetic fcc Ni and fcc Pt.", "r²SCAN can give a metal moments that are too large, or that the real one lacks, and can choose the wrong order."], "values": {"formation_energy_eV_per_atom": -0.099, "energy_above_hull_meV_per_atom": 5, "cohesive_energy_eV_per_atom": 5.09, "band_gap_eV": 0.0, "states_at_fermi_level_per_eV_per_atom": 1.2, "unenhanced_sommerfeld_coefficient_mJ_per_K2_per_mol_of_atoms": 2.83, "density_g_per_cm3": 14.04, "volume_Å3_per_atom": 12.32, "magnetic_order": "ferromagnetic", "kind_of_order_is_decided_in_this_method": true, "net_moment_μB_per_formula_unit": 2.09, "formation_energy_with_spin_orbit_eV_per_atom": -0.092, "band_gap_with_spin_orbit_eV": 0.0, "states_at_fermi_level_with_spin_orbit_per_eV_per_atom": 1.22, "dimensions_of_bonding": 3, "is_polar": false, "nearest_neighbours_Å": {"Ni–Pt": 2.55, "Ni–Ni": 2.56}, "neighbours": {"Ni1": "4 Pt (2 at 2.55 and 2 at 2.56 Å) and 8 Ni (4 at 2.56 and 4 at 2.58 Å) [cuboctahedron]", "Ni2": "6 Ni (4 at 2.56 and 2 at 2.67 Å) and 6 Pt (4 at 2.58 and 2 at 2.68 Å) [cuboctahedron]", "Pt": "10 Ni at 2.55 to 2.68 Å and 2 Pt at 2.69 Å [cuboctahedron]"}, "lowest_mixture_of_other_formulas": [{"formula": "Ni3Pt", "space_group": "Pm-3m", "share_of_atoms": 0.667, "formation_energy_eV_per_atom": -0.09, "structure_is_from": "the Materials Project"}, {"formula": "NiPt", "space_group": "P4/mmm", "share_of_atoms": 0.333, "formation_energy_eV_per_atom": -0.132, "structure_is_from": "the Materials Project"}], "energy_above_that_mixture_meV_per_atom": 5}, "structure": {"origin_choice": 2, "cell": {"a": 3.654, "c": 22.154}, "sites": [["Ni", "8e", 0, 0.25, 0.1251], ["Ni", "8e", 0, 0.25, 0.2939], ["Pt", "8e", 0, 0.25, 0.7945]], "relaxed_in": "r²SCAN", "before_relaxation": {"source": "a calculated one from the Alexandria database", "space_group": "I4_1/amd", "origin_choice": 2, "cell": {"a": 3.695, "c": 22.272}, "sites": [["Ni", "8e", 0, 0.25, 0.1253], ["Ni", "8e", 0, 0.25, 0.2935], ["Pt", "8e", 0, 0.25, 0.7944]]}}, "notes_on_the_results": {"notes": ["Another structure of this formula, one from Alexandria in space group Cmcm, lies 2 meV per atom above the crystal, which counts as a tie, and has nearly the same volume."]}, "run_times": {"relaxation_and_ground_state": ["The learned potential PET-OMat, first guess at the structure, which DFT may not use (12 atoms): 7 s on 4 vCPUs (Intel Xeon).", "r²SCAN single point, 18 runs: from 11 s (12 atoms, 200 k-points, light settings) to 2.3 min (24 atoms, 100 k-points, spin-polarised, light settings) on 4 vCPUs, summing to 15 min.", "r²SCAN single point (12 atoms, 675 k-points, spin-polarised): 14 s on 16 vCPUs (Intel Xeon 6975P-C).", "r²SCAN relaxation, 2 runs (12 atoms, 256 k-points, spin-polarised, 5 steps): 41 s to 1.7 min each on 4 vCPUs (Intel Xeon).", "r²SCAN relaxation (24 atoms, 128 k-points, spin-polarised, 5 steps): 33 s on 16 vCPUs (AMD EPYC).", "r²SCAN single point, 5 runs (12 atoms, 200 k-points, spin-polarised, light settings): 49 s to 3.6 min each on 4 vCPUs (Intel Xeon), summing to 11 min.", "r²SCAN single point, 2 runs (12 atoms, 200 k-points, spin-polarised, light settings): 54 to 90 s each on 16 vCPUs (AMD EPYC).", "r²SCAN single point, 2 runs (12 atoms, 200 k-points, spin-polarised, light settings): 6 to 32 s each on one H100 GPU.", "r²SCAN single point, with its SCF unconverged, 2 runs (12 atoms, 200 k-points, spin-polarised, light settings): 8.1 to 8.9 min each on 4 vCPUs (Intel Xeon Platinum 8488C).", "r²SCAN single point with band energies (12 atoms, 675 k-points, bands at 157 k-points, spin-polarised): 1.9 min on 4 vCPUs (Intel Xeon Platinum 8259CL).", "r²SCAN single point with density of states (12 atoms, 144 k-points, 1,152-point k-mesh for the density of states, spin-polarised): 17 s on 16 vCPUs (AMD EPYC).", "r²SCAN+SOC single point with density of states (12 atoms, 144 k-points, 1,152-point k-mesh for the density of states): 15 s on one H100 GPU.", "Together these used 4.0 vCPU-hours and 53 s of an H100."]}}